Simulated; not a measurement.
{"formula": "Ti9Se2", "space_group": "Pbam", "property": "dilute substitutional solute", "of": {"solute": "Pt"}, "method": {"name": "r²SCAN supercell, relaxed in a fixed cell and corrected for its strain", "program": "dft", "known_error": "In pure non-magnetic metals, plain r²SCAN missed 22 measured heats of solution by 0.13 eV on average and up to 0.5, 32 changes of volume by 0.6 Å³ and up to 3.8, with transition metals' the worst, and 18 bindings with a vacancy by 0.07 eV and up to 0.2, and all three heats at saturation were 0.3 to 0.7 eV too high; no compound was checked; no magnet was checked in this functional."}, "notes": ["An element's sites are numbered in the order in which the structure lists them.", "The remaining notes are on the crystal's structure and ground state.", "r²SCAN can give a metal moments that are too large, or that the real one lacks, and can choose the wrong order."], "values": {"replaces": "Ti", "site": ["Ti", "2a", 0, 0, 0], "heat_of_solution_from_its_element_eV": -2.01, "chemical_potential_of_the_replaced_atom_for_that_heat_from_its_element_eV": 0.0, "heat_of_solution_at_saturation_eV": 0.77, "change_of_volume_Å3_per_solute_atom": -6.6}, "structure": {"cell": {"a": 6.856, "b": 15.548, "c": 3.439}, "sites": [["Ti", "2a", 0, 0, 0], ["Ti", "4g", 0.1092, 0.4203, 0], ["Ti", "4g", 0.2195, 0.2095, 0], ["Ti", "4h", 0.0992, 0.8599, 0.5], ["Ti", "4h", 0.2165, 0.5555, 0.5], ["Se", "4h", 0.0159, 0.3019, 0.5]], "relaxed_in": "r²SCAN", "starting_structure": "a calculated one from the Materials Project"}, "ground_state": {"method": "r²SCAN", "program": "dft", "energy_above_hull_meV_per_atom": 8, "magnetic_order": "antiferromagnetic"}, "notes_on_the_results": {"notes": ["One atom of Pt took the place of one of Ti or Se in an antiferromagnetic supercell of 132 atoms that repeats every 12.4 Å, and the atoms were relaxed in the fixed cell. Each of 11 unlike sites was calculated.", "Its heat of solution on Ti1 is −2.01 eV, counted from fcc Pt (space group Fm-3m), so dissolving it gives off heat. That is for the growth of the host that favours the solute most, with a chemical potential, counted from the element at 0 K, of 0.00 eV for Ti, in equilibrium with elemental Ti. The heat would be −1.57 eV on Se, −1.55 eV on Se, −1.47 eV on Ti5, −1.47 eV on Ti5, −1.26 eV on Ti2, −1.26 eV on Ti2, −1.14 eV on Ti4, −1.14 eV on Ti4, 0.16 eV on Ti3 and 0.17 eV on Ti3, in the growth that favours each. At saturation the heat on Ti1 is 0.77 eV, with chemical potentials, counted from the elements at 0 K, of −2.78 eV for Pt and 0.00 eV for Ti, in equilibrium with elemental Ti and solid Ti₃Pt from the Materials Project. The higher the heat at saturation, the less dissolves.", "With the Pt on Ti1, relaxing moves the nearest atoms: 10 Ti by between 0.08 Å inwards and 0.07 Å outwards. The Pt ends 0.13 Å off the site, and as nearest neighbours has 10 Ti at 2.66 to 3.01 Å. By the cell's stress and the host's bulk modulus, each atom of Pt would shrink the crystal by 6.6 Å³, or 40% of a mean atom's volume. The Pt itself has next to no moment. The cell has a net moment of 4.42 μB.", "On Se the Pt would change the volume by +3.1 Å³, and has 9 Ti at 2.62 to 2.77 Å. On Se it would change the volume by +2.9 Å³, and has 9 Ti at 2.61 to 2.78 Å. On Ti5 it would change the volume by −4.7 Å³, and has 10 Ti at 2.63 to 3.11 Å and 1 Se at 3.07 Å. On Ti5 it would change the volume by −4.6 Å³, and has 10 Ti at 2.62 to 3.11 Å and 1 Se at 3.07 Å.", "No site between the atoms was calculated. Each cell was relaxed again after the Pt had been pushed 0.3 Å off its place, so that no symmetry could hold it. That gained no more than 0.02 eV. A lower form may still have been missed. Zero-point motion and the entropy of vibrations are left out."]}, "run_times": {"this_property": ["Choice of a supercell, 2 runs: 1 to 2 s each on 16 vCPUs (AMD EPYC).", "r²SCAN single point, 25 runs (spin-polarised): from 4.7 min to 20 min (both of those: 132 atoms, 8 k-points) on 16 vCPUs, summing to 3.8 h.", "r²SCAN single point, 11 runs (132 atoms, 72 k-points, spin-polarised): 19 to 50 min each on 32 vCPUs, summing to 5.9 h.", "r²SCAN relaxation in a fixed cell, 33 runs (132 atoms, 8 k-points, spin-polarised): from 5.7 min (4 steps) to 29 min (8 steps) on 16 vCPUs, summing to 6.9 h.", "Together these used 361 vCPU-hours.", "Its runs, timed or not, include those on the perfect crystal, but not any shared ones behind its elements' energies and its competing phases."]}}